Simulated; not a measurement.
{"formula": "RbCdIrCl6", "space_group": "P312", "property": "effective masses", "method": {"name": "r²SCAN+rVV10 without spin–orbit coupling or phonons, as the bare bands' conductivity masses, averaged over each edge's carriers at 300 K", "program": "The DFT code and BoltzTraP2 26.3.1"}, "notes": ["A carrier's mass is the harmonic mean over directions.", "The distance to the next band is the least at one k-point, among the states within 0.1 eV of the edge.", "Spin–orbit coupling on its heavy atoms can change the masses markedly.", "Coordinates of k are in the reciprocal axes of the conventional cell.", "The remaining notes are on the crystal's structure and ground state.", "In our tests on compounds of Rh, Ir, Pd, Pt or Au with oxygen or a halogen, the gap in r²SCAN+rVV10 was typically 30 to 50% narrower than HSE06's, which may itself be too wide.", "With spin–orbit coupling a gap in r²SCAN+rVV10 is usually too narrow, so it needn't be nearer the real one than the gap without."], "caution": "Some of these results are doubtful; see the notes after them.", "structure": {"cell": {"a": 6.486, "c": 7.153}, "sites": [["Rb", "1a", 0, 0, 0], ["Cd", "1d", "1/3", "2/3", 0.5], ["Ir", "1f", "2/3", "1/3", 0.5], ["Cl", "6l", 0.3783, 0.0326, 0.6914]], "relaxed_in": "r²SCAN+rVV10", "starting_structure": "a calculated one from the Alexandria database"}, "values": {"electron_mass_mₑ": 5.5, "electron_masses_by_direction_mₑ": {"in the ab plane": 7.2, "along c": 3.7}, "electron_density_of_states_mass_mₑ": 10, "effective_density_of_conduction_states_at_300_K_per_cm3": 7.9e+20, "conduction_bottom_at": "near k = (0.64, −0.31, 0.28)", "distance_to_the_next_conduction_band_eV": 0.05, "hole_mass_mₑ": 6.9, "hole_masses_by_direction_mₑ": {"in the ab plane": 5.8, "along c": 11}, "hole_density_of_states_mass_mₑ": 12, "effective_density_of_valence_states_at_300_K_per_cm3": 1.1e+21, "valence_top_at": "M", "distance_to_the_next_valence_band_eV": 0.01}, "ground_state": {"method": "r²SCAN+rVV10", "program": "dft", "energy_above_hull_meV_per_atom": 33, "magnetic_order": "none"}, "notes_on_the_results": {"on_the_method": {"known_error": "We have no test on bands as narrow as its electrons' and holes', whose masses depend strongly on the functional, and whose real carriers often hop as small polarons."}}, "run_times": {"this_property": ["r²SCAN+rVV10 single point with band energies, 2 runs (9 atoms, 4×4×4 k-mesh): 11 s (bands at 1 k-point) and 24 s (bands at 40 k-points) on 4 vCPUs (Intel Xeon).", "r²SCAN+rVV10 single point with band energies, 4 runs (9 atoms, 4×4×4 k-mesh): from 5 s (bands at 171 k-points) to 19 s (bands at 320 k-points) on 16 vCPUs, summing to 44 s.", "BoltzTraP2, band interpolation and Boltzmann transport (9 atoms, 5 bands, 402 irreducible k-points): 5 s on 4 vCPUs (Intel Xeon).", "Together these used 14 vCPU-minutes."]}}